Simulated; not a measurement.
{"material": "amorphous SiO₂/largely crystalline HfO₂ with an oxide layer of 50% Dy and 50% La", "family": "dipole layers between amorphous silica and largely crystalline hafnia", "design": {"dopant": "La", "codopant": "Dy", "share": 50}, "added_cations_1e14_per_cm2": {"Dy": 3.63, "La": 3.63}, "method": "Learned potentials made this structure. NEP89 quenched the two films, and PET-MAD relaxed them, and then, with every mass set to 25 u, melted the middle of the stack at 5000 K, held it at 3200 K for 4.5 ps, cooled it to 1400 K in 9 ps and then to 100 K, and relaxed it. r²SCAN in our DFT code at 500 eV (PAW, Γ point, dipole correction) then relaxed it for up to 12 steps, towards 0.12 eV/Å. Atoms tagged 0 stayed where the potentials put them, and those tagged 2 moved as one body. The undoped stacks' and crystalline oxides' values were calculated beforehand in our DFT code, with the same PAW files. A threshold shift is the vacuum step of a blank, which is the same stack with a layer of HfO₂, less this stack's. The learned potential is poor for open 4f shells, so it melted Y in place of Dy, and only the DFT relaxation tells the two apart. There Dy is trivalent, with its 4f electrons held in the core, so their levels are left out of the gap.", "check_against_measurements": "This method missed its check: for six elements, differences between mean shifts were 0.32 V off, where 0.25 was allowed and predicting no change gives 0.44. That supports a large change's direction, and not its size. The other quantities are unchecked. Measured with Dy alone, in other stacks: about −0.25 V from a 1 nm cap, of which an unknown share reached the interface (Van Elshocht et al., Journal of Vacuum Science and Technology B 27, 209, 2009).", "limits": "There is no silicon channel, gate metal or fixed charge, and the layer was put at the interface by hand. The potentials have no explicit long-range electrostatics. PET-MAD's energies favour large dipoles more than r²SCAN's do, so it probably exaggerates differences between layers. The slab's free faces can set its gap. The melt's height is fixed by an assumed volume for each oxide, which the added thickness mostly repeats.", "note": "This is one small glass. Its step scatters from glass to glass by 0.6 to 1.2 V, depending on the layer, so only the mean of many is a prediction. A state's shares are as our DFT code divides it among the atoms, and another division would give other shares.", "caution": "Some of these results are doubtful; see the notes after them.", "zero_of_the_shifts": "The blank only adds HfO₂ to HfO₂, which should shift nothing, yet its vacuum step lies 0.26 ± 0.05 V from that of the stack with no layer, for an unknown cause. So the zero of these shifts is unsure by about that much, and those from the blank were mostly more negative than the measured ones.", "threshold_shift_of_all_cells_V": {"mean": -0.479, "standard_error": 0.073, "cells": 128, "mean_from_the_stack_with_no_layer": -0.215}, "r2SCAN": {"vacuum_step_hafnia_less_silica_eV": -1.145, "slab_gap_eV": 4.199, "highest_filled_state_shares": {"O": 0.95, "Si": 0.0, "Hf": 0.02, "Dy": 0.02, "La": 0.01}, "lowest_empty_state_shares": {"O": 0.39, "Si": 0.0, "Hf": 0.61, "Dy": 0.0, "La": 0.0}, "threshold_shift_V": -0.696, "largest_force_left_eV_per_angstrom": 0.074, "dopants": {"Dy": {"effective_coordination_number": 5.04, "oxygen_bond_angstrom": 2.27, "share_of_its_oxygens_on_Si": 0.33, "share_of_its_oxygens_on_Hf": 0.61}, "La": {"effective_coordination_number": 5.07, "oxygen_bond_angstrom": 2.424, "share_of_its_oxygens_on_Si": 0.28, "share_of_its_oxygens_on_Hf": 0.67}}, "Si_O_Si_bridges": 44, "oxygens_on_one_Si": 8, "O_O_bonds": 0}, "structure_from_the_learned_potentials": {"cell_angstrom": [10.5, 10.5, 29.0], "elements": "O Si O Si O O Si Si O Si O Si O O O O Si O O O O Si Si O O O Si O O O O O Si O O O O Si O O O O Si O O Si Si Si O O O Si O O Si O O O O O O Si Si O O O O O Si Si Si Si O Hf O O Hf O O O Hf Hf O O O Hf O Hf O Hf O O Hf O O O O Hf O O O O O Hf Hf O O Hf Hf O O Hf Hf O Hf O O Hf O O O O O O O O Hf O Hf O Hf O O O O O O Hf O O O Hf Hf Hf Dy O Dy O O O La O O O O O Dy Dy La O O La La O", "tags": "00111000011111000101011110011001010101110110101111110011011000000000001111222222211212111121222212111111212122222222212111122221112212121111211111111111111111111111", "positions_angstrom": [[10.264, 2.8, 5.322], [2.263, 7.018, 6.866], [3.837, 4.876, 12.973], [6.715, 1.382, 13.126], [3.588, 6.485, 10.839], [3.798, 2.827, 8.111], [10.419, 5.594, 7.362], [8.931, 3.667, 5.83], [3.517, 6.931, 5.863], [7.2, 9.391, 11.82], [4.378, 1.12, 9.958], [3.521, 2.488, 9.669], [9.537, 4.249, 12.135], [4.164, 8.925, 9.863], [2.628, 7.058, 8.446], [5.298, 7.05, 7.687], [6.586, 6.3, 8.279], [6.812, 10.242, 13.171], [7.691, 7.498, 8.344], [8.744, 6.667, 10.533], [1.378, 5.684, 6.683], [0.322, 5.111, 12.771], [3.81, 0.971, 13.407], [9.115, 2.627, 9.876], [0.856, 10.416, 11.029], [4.754, 1.205, 6.17], [3.985, 2.627, 6.507], [6.483, 10.19, 10.598], [0.918, 8.934, 16.151], [5.816, 10.239, 8.14], [1.142, 0.468, 5.952], [6.599, 7.883, 11.685], [9.658, 3.0, 8.392], [3.68, 1.798, 14.83], [2.437, 2.69, 5.958], [3.635, 9.888, 13.669], [10.167, 6.987, 8.138], [7.23, 6.443, 11.158], [3.756, 3.84, 10.53], [5.154, 1.586, 12.692], [7.506, 3.908, 5.044], [1.628, 8.2, 10.393], [5.171, 10.22, 9.658], [3.308, 9.922, 7.262], [0.024, 1.99, 12.006], [5.055, 7.336, 6.1], [0.668, 9.368, 9.808], [9.065, 7.518, 9.192], [6.405, 5.851, 9.853], [7.858, 2.114, 12.164], [9.623, 8.959, 9.612], [3.196, 5.039, 11.521], [1.452, 8.335, 6.358], [1.031, 9.946, 8.358], [3.084, 7.677, 9.876], [1.973, 2.092, 10.038], [5.306, 8.948, 5.876], [1.544, 5.026, 11.674], [8.778, 9.316, 11.979], [5.923, 6.235, 5.234], [10.247, 4.506, 8.544], [1.723, 9.815, 6.937], [6.281, 4.722, 5.805], [6.855, 5.044, 7.295], [4.933, 3.802, 5.877], [8.547, 2.899, 7.213], [9.44, 5.187, 6.14], [0.447, 2.175, 7.807], [0.943, 2.064, 6.237], [4.836, 10.209, 6.834], [1.388, 1.409, 11.369], [9.199, 2.782, 11.504], [4.219, 7.784, 20.107], [0.681, 8.863, 18.236], [0.687, 6.246, 23.892], [0.682, 8.688, 23.954], [9.436, 2.3, 23.531], [2.432, 6.295, 21.934], [4.182, 6.245, 23.891], [2.434, 1.048, 21.95], [2.433, 7.541, 23.523], [4.195, 4.211, 18.407], [0.391, 2.182, 19.58], [9.433, 9.02, 22.141], [0.805, 4.361, 14.162], [5.936, 2.3, 23.532], [4.18, 0.162, 20.098], [6.129, 1.041, 19.772], [9.901, 7.291, 17.718], [2.482, 6.621, 19.832], [5.93, 6.299, 21.933], [6.275, 7.352, 15.116], [0.686, 4.883, 22.416], [2.434, 3.766, 22.134], [7.684, 8.688, 23.956], [0.684, 3.445, 23.95], [7.641, 10.279, 20.331], [9.433, 7.544, 23.524], [5.588, 2.738, 18.788], [7.698, 5.145, 20.325], [10.423, 0.911, 14.755], [2.539, 7.954, 18.257], [2.799, 2.798, 18.973], [9.498, 6.35, 19.695], [4.184, 10.134, 22.432], [0.67, 10.26, 20.321], [9.436, 6.296, 21.937], [0.898, 3.827, 18.53], [7.685, 10.136, 22.434], [5.935, 3.77, 22.137], [7.685, 1.003, 23.909], [2.434, 2.298, 23.532], [0.684, 10.135, 22.432], [9.438, 3.766, 22.132], [7.687, 4.882, 22.413], [0.687, 1.001, 23.908], [4.182, 8.686, 23.952], [9.388, 0.773, 19.811], [4.185, 1.0, 23.907], [5.676, 7.924, 18.07], [4.166, 5.204, 20.25], [2.391, 5.264, 18.205], [2.597, 6.526, 15.22], [5.935, 9.024, 22.144], [7.687, 3.445, 23.946], [5.934, 1.052, 21.95], [5.933, 7.542, 23.523], [7.841, 7.529, 19.448], [7.877, 6.618, 14.238], [9.521, 10.146, 18.157], [4.184, 4.882, 22.415], [2.433, 9.021, 22.141], [8.835, 5.394, 15.393], [9.435, 1.047, 21.951], [0.631, 7.606, 19.929], [7.682, 6.248, 23.887], [7.616, 2.97, 16.88], [2.218, 1.122, 19.867], [0.764, 5.083, 20.276], [7.926, 2.214, 19.674], [4.183, 3.443, 23.948], [7.534, 3.891, 18.625], [4.169, 9.2, 18.378], [5.978, 6.707, 19.781], [2.974, 4.396, 14.833], [10.333, 6.588, 13.284], [0.331, 6.753, 15.611], [4.38, 3.762, 16.476], [2.185, 0.016, 18.227], [2.499, 1.437, 12.527], [1.847, 0.688, 15.995], [6.009, 5.276, 18.329], [8.977, 8.165, 14.975], [5.972, 0.173, 17.979], [3.984, 9.575, 16.426], [7.289, 5.647, 12.539], [5.701, 1.964, 16.376], [4.168, 8.092, 14.928], [10.277, 9.504, 13.544], [6.996, 1.912, 14.611], [9.465, 4.657, 18.406], [7.724, 8.561, 17.263], [9.357, 3.013, 15.256], [0.848, 3.017, 16.697]]}, "structure_after_r2SCAN": {"cell_angstrom": [10.5, 10.5, 29.0], "elements": "O Si O Si O O Si Si O Si O Si O O O O Si O O O O Si Si O O O Si O O O O O Si O O O O Si O O O O Si O O Si Si Si O O O Si O O Si O O O O O O Si Si O O O O O Si Si Si Si O Hf O O Hf O O O Hf Hf O O O Hf O Hf O Hf O O Hf O O O O Hf O O O O O Hf Hf O O Hf Hf O O Hf Hf O Hf O O Hf O O O O O O O O Hf O Hf O Hf O O O O O O Hf O O O Hf Hf Hf Dy O Dy O O O La O O O O O Dy Dy La O O La La O", "tags": "00111000011111000101011110011001010101110110101111110011011000000000001111222222211212111121222212111111212122222222212111122221112212121111211111111111111111111111", "positions_angstrom": [[10.264, 2.8, 5.322], [2.263, 7.018, 6.866], [3.746, 4.78, 12.976], [6.702, 1.358, 12.996], [3.573, 6.464, 10.863], [3.798, 2.827, 8.111], [10.419, 5.594, 7.362], [8.931, 3.667, 5.83], [3.517, 6.931, 5.863], [7.222, 9.35, 11.816], [4.371, 1.082, 9.934], [3.531, 2.464, 9.665], [9.512, 4.245, 12.02], [4.159, 8.889, 9.855], [2.628, 7.058, 8.446], [5.298, 7.05, 7.687], [6.586, 6.3, 8.279], [6.814, 10.22, 13.141], [7.691, 7.498, 8.344], [8.74, 6.641, 10.517], [1.378, 5.684, 6.683], [0.323, 5.074, 12.638], [3.85, 0.813, 13.299], [9.109, 2.572, 9.836], [0.852, 10.412, 11.023], [4.754, 1.205, 6.17], [3.985, 2.627, 6.507], [6.471, 10.091, 10.583], [1.006, 8.693, 15.941], [5.816, 10.239, 8.14], [1.142, 0.468, 5.952], [6.678, 7.812, 11.783], [9.658, 3.0, 8.392], [3.849, 1.518, 14.779], [2.437, 2.69, 5.958], [3.618, 9.724, 13.471], [10.167, 6.987, 8.138], [7.232, 6.383, 11.139], [3.796, 3.815, 10.513], [5.141, 1.486, 12.535], [7.506, 3.908, 5.044], [1.619, 8.19, 10.395], [5.162, 10.183, 9.649], [3.308, 9.922, 7.262], [0.027, 2.013, 11.996], [5.055, 7.336, 6.1], [0.665, 9.364, 9.804], [9.065, 7.512, 9.188], [6.382, 5.852, 9.837], [7.844, 2.068, 12.036], [9.623, 8.951, 9.6], [3.187, 4.986, 11.501], [1.452, 8.335, 6.358], [1.031, 9.946, 8.358], [3.076, 7.651, 9.888], [1.987, 2.076, 10.06], [5.306, 8.948, 5.876], [1.531, 4.955, 11.54], [8.8, 9.352, 11.923], [5.923, 6.235, 5.234], [10.247, 4.506, 8.544], [1.723, 9.815, 6.937], [6.281, 4.722, 5.805], [6.855, 5.044, 7.295], [4.933, 3.802, 5.877], [8.547, 2.899, 7.213], [9.44, 5.187, 6.14], [0.447, 2.175, 7.807], [0.943, 2.064, 6.237], [4.836, 10.209, 6.834], [1.387, 1.394, 11.387], [9.194, 2.759, 11.445], [4.384, 7.519, 19.934], [0.86, 8.599, 18.057], [0.883, 5.967, 23.691], [0.878, 8.408, 23.753], [9.633, 2.02, 23.33], [2.629, 6.016, 21.732], [4.379, 5.965, 23.69], [2.63, 0.768, 21.748], [2.629, 7.262, 23.322], [4.393, 3.959, 18.234], [0.574, 1.904, 19.278], [9.63, 8.741, 21.939], [0.762, 4.326, 14.037], [6.132, 2.02, 23.33], [4.366, -0.096, 19.888], [6.325, 0.781, 19.578], [10.045, 7.055, 17.564], [2.665, 6.364, 19.643], [6.127, 6.02, 21.732], [6.108, 7.09, 14.981], [0.882, 4.603, 22.214], [2.63, 3.486, 21.933], [7.881, 8.408, 23.754], [0.881, 3.165, 23.749], [7.833, 10.011, 20.116], [9.63, 7.264, 23.323], [5.771, 2.47, 18.584], [7.911, 4.855, 20.128], [10.472, 0.698, 14.672], [2.709, 7.706, 18.073], [2.989, 2.549, 18.8], [9.676, 6.079, 19.498], [4.38, 9.855, 22.23], [0.857, 10.008, 20.131], [9.633, 6.016, 21.736], [1.11, 3.591, 18.31], [7.882, 9.856, 22.233], [6.132, 3.491, 21.935], [7.882, 0.723, 23.707], [2.631, 2.018, 23.331], [0.88, 9.855, 22.231], [9.634, 3.486, 21.931], [7.884, 4.602, 22.212], [0.884, 0.721, 23.707], [4.378, 8.407, 23.751], [9.578, 0.538, 19.63], [4.382, 0.721, 23.706], [5.868, 7.69, 17.942], [4.369, 4.946, 20.067], [2.602, 5.024, 18.016], [2.542, 6.307, 15.171], [6.132, 8.745, 21.943], [7.884, 3.165, 23.745], [6.131, 0.772, 21.748], [6.13, 7.263, 23.322], [8.027, 7.264, 19.325], [7.733, 6.434, 14.173], [9.72, 9.916, 17.982], [4.38, 4.602, 22.214], [2.629, 8.741, 21.94], [8.774, 5.191, 15.237], [9.631, 0.767, 21.75], [0.809, 7.34, 19.746], [7.879, 5.968, 23.685], [7.845, 2.588, 16.756], [2.401, 0.865, 19.666], [0.956, 4.803, 20.068], [8.103, 1.963, 19.52], [4.38, 3.164, 23.747], [7.73, 3.621, 18.427], [4.34, 8.941, 18.193], [6.16, 6.439, 19.594], [2.913, 4.207, 14.858], [10.396, 6.565, 13.144], [0.296, 6.504, 15.457], [4.527, 3.549, 16.309], [2.344, -0.238, 18.036], [2.483, 1.394, 12.567], [1.953, 0.468, 15.83], [6.213, 5.011, 18.136], [8.877, 7.959, 14.903], [6.175, -0.079, 17.778], [4.114, 9.33, 16.257], [7.232, 5.479, 12.444], [5.802, 1.733, 16.235], [4.075, 7.863, 14.737], [10.31, 9.249, 13.492], [7.002, 1.952, 14.443], [9.665, 4.392, 18.177], [7.889, 8.454, 17.194], [9.445, 2.826, 15.062], [1.161, 2.935, 16.404]]}, "notes_on_the_results": {"known_limit": "Where our DFT code holds a lanthanide's 4f shell in the core, it uses pslibrary's PAW files with an added f projector. That projector was set by agreement with VASP, so a repeat in VASP isn't wholly independent. "}, "run_times": ["melt and quench of 2 cells with the learned potential PET-MAD, 64 runs (164 atoms): 2,774 to 5,912 s each on 4 vCPUs (AMD EPYC, Intel Xeon).", "r²SCAN relaxation in our DFT code, 128 runs (164 atoms): 111 to 2,070 s each on 16 vCPUs (AMD EPYC, Intel Xeon).", "HSE06 single point in our DFT code, 4 runs (164 atoms): 469 to 1,177 s each on 16 vCPUs (AMD EPYC, Intel Xeon)."]}